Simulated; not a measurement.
{"formula": "RbHgRu2O8", "space_group": "C2/m", "property": "band gap", "method": {"name": "HSE06, without phonons or spin–orbit coupling", "program": "dft", "known_error": "In our one test on a magnet of a 4d or 5d metal HSE06's gap was about 2 eV wider than the measured one, and in 44 magnetic insulators of 3d metals it missed by 0.7 eV on average."}, "notes": ["Whether the gap is direct is judged in the zone of the magnetic cell, which is twice as large as the crystal's primitive cell and folds its bands.", "Spin–orbit coupling, which is left out, may change this gap.", "An atomic sphere holds only a third to three quarters of a 4d or 5d ion's spin.", "The remaining notes are on the crystal's structure and ground state.", "The magnetic orders were compared without spin–orbit coupling, which is strong on Ru, and can change which is lowest.", "r²SCAN can choose the wrong magnetic order, or give one to a crystal that really has none."], "caution": "Some of these results are doubtful; see the notes after them.", "structure": {"cell": {"a": 9.926, "b": 6.052, "c": 7.534, "beta": 120.32}, "sites": [["Rb", "2a", 0, 0, 0], ["Hg", "2d", 0, 0.5, 0.5], ["Ru", "4i", 0.2384, 0, 0.6951], ["O", "4i", 0.1327, 0, 0.4284], ["O", "4i", 0.4336, 0, 0.7561], ["O", "8j", 0.1888, 0.2436, 0.7687]], "relaxed_in": "r²SCAN", "starting_structure": "a calculated one from the Alexandria database"}, "values": {"band_gap_eV": 0.37, "gap_type": "indirect", "least_direct_gap_eV": 0.55, "band_gap_with_spin_orbit_eV": null, "sizes_of_the_largest_moments_within_atomic_spheres_μB": {"Ru": 0.55, "O": 0.21}}, "ground_state": {"method": "r²SCAN", "program": "dft", "energy_above_hull_meV_per_atom": 83, "band_gap_eV": 0.14, "band_gap_with_spin_orbit_eV": 0.14, "magnetic_order": "antiferromagnetic"}, "notes_on_the_results": {"notes": ["HSE06 can hold up moments and open a false gap in a compound of a 4d or 5d metal that is really a metal, as many ruthenates and molybdates are.", "HSE06 with spin–orbit coupling isn't set up here for magnets. The change that the coupling makes in r²SCAN would leave a gap of 0.37 eV, but what it does to this partly filled shell there needn't hold in HSE06.", "The remaining notes are on the crystal's structure and ground state.", "The crystal's relaxation moved far from the starting structure."]}, "run_times": {"this_property": ["HSE06 single point with band energies, 3 runs (24 atoms, 24 k-points, spin-polarised): from 78 s to 4.5 min (both of those: bands at 8 k-points) on 16 vCPUs (Intel Xeon), summing to 7.1 min.", "PBEsol+U single point, 4 runs (24 atoms, 8 k-points, spin-polarised): 5 to 7 s each on 4 vCPUs (AMD EPYC), summing to 24 s.", "PBEsol+U search for the lowest filling of the orbitals (24 atoms, 8 k-points, spin-polarised, light settings): 59 s on 4 vCPUs (AMD EPYC).", "Together these used 2.0 vCPU-hours."]}}